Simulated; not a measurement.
{"title": "First ligand exchange, on hydroxylated α-Al₂O₃(0001), with 15.3 bridging OH per nm²: SiMe₂Cl₂ binds at O–H and loses Cl as HCl", "sort": "first ligand exchange", "process": "Steps of this sort occur in a precursor's half-cycle of atomic layer deposition. These molecules and this surface are one of many combinations that were calculated for comparison, and need not be a working process.", "equation": "O–H* + SiMe₂Cl₂ → O–SiMe₂Cl* + HCl", "notation": "A star marks what is bound to the surface. Me is methyl.", "surface": "hydroxylated α-Al₂O₃(0001), with 15.3 bridging OH per nm²", "molecules": ["SiMe₂Cl₂, dichlorodimethylsilane", "HCl, hydrogen chloride"], "series": [{"series": "on several surfaces: SiMe₂Cl₂ binds at X–H and loses Cl as HCl", "what_changes": "the surface", "here": "hydroxylated α-Al₂O₃(0001), with 15.3 bridging OH per nm²"}, {"series": "on hydroxylated α-Al₂O₃(0001), with 15.3 bridging OH per nm²: SiMe₂L₂ binds at O–H and loses L as HL", "what_changes": "the ligand L", "here": "Cl"}, {"series": "on hydroxylated α-Al₂O₃(0001), with 15.3 bridging OH per nm²: a precursor of Si binds at O–H and loses Cl as HCl", "what_changes": "the rest of the precursor", "here": "SiMe₂Cl₂"}], "method": {"slab": "The slab was cut from the bulk crystal, with 4 Al–O₃–Al layers, of which the lowest is held. Each outer Al was replaced by three H. Its back is bare and relaxed. The cell has r²SCAN+rVV10's own lattice constants. For this record DFT relaxed all but the 35 held atoms of the slab's 154 (Al₄₉H₂₁O₈₄), in a periodic cell of 12.58 by 12.58 Å at 120° (1.37 nm²) that is 25 Å high. Any DFT that went into making the slab beforehand, as for its lattice constants, was done in our DFT code, another plane-wave PAW code.", "dft": "Plane-wave PAW DFT in VASP 6.6.1, with a cutoff of 500 eV, the Γ point alone, Gaussian smearing of 0.01 eV and a dipole correction. Each gas is one molecule in a box, at the same cutoff. The PAW datasets are VASP's Al, C_GW_new, Cl_h, H_GW, O_GW_new and Si, whose projectors are applied in real space on slabs. Structures were converged on r²SCAN+rVV10's own forces, to 0.03 eV/Å unless a doubt says otherwise, by our optimiser, in which a learned potential only chooses the next point, or for some of this step's minima by a preconditioned L-BFGS on DFT's forces alone. Each energy is then a single point from a fresh start, with its total moment held at a whole number. Where a closed shell on a slab had orbitals that polarise easily, or a narrow gap, a start with opposed moments was tried too, and a triplet if that won, if the gap was narrow or, in r²SCAN+rVV10, if one atom had filled and empty levels close together. A molecule with a small gap was tried at other total moments. Other methods began from r²SCAN+rVV10's moments, and on a slab kept an open shell's total. The lowest state is given, and that search can miss a lower one. The values in HSE06-D3(BJ), rev-vdW-DF2 and RPBE are such single points on r²SCAN+rVV10's structures, and not those methods' own minima or saddles. RPBE has no dispersion term, so can put a state that dispersion binds, as it does a large adsorbed molecule, far too high. Short launches in RPBE start each run, seed its spins, and print the charges of r²SCAN+rVV10's orbitals, which they then hold still. Their energies and forces, of which VASP can warn, aren't used.", "search": "Paths were searched with the potential PET-MAD (PET-MAD-S 1.6, learned from r²SCAN without spin), with D3(BJ) added. From 18 choices of reacting atoms it relaxed 266 poses with the bonds half made, tried to climb from 47 of them to saddles, and drove the bonds from 20 other starts, and found 19 paths, repeats included. The choices were of these sorts: at an OH bonded to two Al, with that group's own hydrogen; at an OH bonded to two Al, with the proton of a neighbour, an OH bonded to two Al. A second learned potential made 163 further searches for saddles and relaxed 200 poses of the adsorbed gas. 8 of the lowest paths were then tried in DFT. The record gives one that runs downhill from the gas if there is one, and otherwise the lowest, preferring those without side reactions. Each saddle has a negative curvature in DFT, and was followed down on both sides. A lower path, or another reaction altogether, may exist. Any barrier between the gas and the path's start wasn't searched for in DFT.", "zero_point_terms": "They are harmonic, from the vibrations of 18 atoms at and around the reacting bonds, with all the others held. Each is for r²SCAN+rVV10's own states, and needn't suit a method whose value is between others. DFT's are from central differences of 0.03 Å, which soften the turning of an X–H, so that a free H₂'s or HF's reads up to about 200i cm⁻¹. "}, "known_errors": ["This sort of step missed our check against measurements. Against 4 measured apparent activation energies, of silanes with silica's OH and of water with Al–CH₃, with zero-point terms added, r²SCAN+rVV10 was off by 0.27 eV on average (31% of their mean size), and too low in 2. On the same structures the error was 0.26 eV (30%) in HSE06-D3(BJ), 0.28 eV (33%) in rev-vdW-DF2, 0.48 eV (56%) in RPBE. Of 5 differences over 0.3 eV between those cases, r²SCAN+rVV10 had the right sign in 3, and was off by 0.45 eV (55%) on average. One reference was measured in supercritical CO₂, and one is our slope through two measured rates. No barrier of a metal precursor, or on a nitride, was checked. As a rough test of energies, one molecule's ligand exchanges in r²SCAN+rVV10 released this share of a whole cycle's measured heat, which includes the film's condensation: 72% for Al₂O₃. These checks, and any counts of repeated searches, are from calculations in our DFT code, another code. On our DFT code's structures for 81 cases, VASP's barriers and energies differed from that code's by a mean 0.016 eV in r²SCAN+rVV10 (1.4% of their mean size), by 0.009 eV or less in HSE06-D3(BJ) and RPBE (under 1%), and by 0.031 eV in rev-vdW-DF2 (3%). In the 38 quickest of 64 cases that were repeated whole, r²SCAN+rVV10's values differed by a median 0.013 eV (1%). But three of those searches ended with another path or site, and had values up to fourfold, or 1.5 eV, apart.", "In 97 random steps of this kind, searched with one potential, a second search with twice the tries found a path more than 0.1 eV lower, or one with no barrier, in 16, where barriers averaged 0.9 eV. Three slower ones hadn't ended, and neither search can find a mechanism that wasn't among its routes.", "In our DFT code, a finer k-mesh moved barriers and reaction energies by under 0.01 eV on average (under 1%), and by 0.17 eV at most.", "Energies are electronic ones, extrapolated to no smearing, with no zero-point, thermal or entropy terms and no spin–orbit coupling. They hold for this slab and coverage, and the slab's size wasn't varied for this case."], "doubts": ["Some of these results are doubtful; see the notes after them."], "reacting_bonds": {"site_and_mechanism": "at an OH bonded to two Al, with the proton of a neighbour, an OH bonded to two Al", "bonds_to_form": ["H141–Cl164", "Si155–O114"], "bonds_to_break": ["O121–H141", "Si155–Cl164"]}, "outcome": "Two saddles were found on the path.", "values": [{"quantity": "barrier", "definition": "The energy of saddle 1 less that of the adsorbed complex. It's the path's largest rise from a minimum to a later saddle. The path itself starts 0.08 eV above the latter, and no barrier between those two was calculated.", "eV": null}, {"quantity": "saddle's energy from the gas", "definition": "The energy of saddle 1 less that of the reactants apart. It's negative where the saddle lies below the gas's level.", "eV": null}, {"quantity": "reverse barrier", "definition": "The energy of saddle 1 less that of the path's end. It's the largest such rise on the way back from the path's end.", "eV": null}, {"quantity": "largest rise", "definition": "Each method's own largest rise from one state to a later one, between the reactants and the products, among the states that it calculated. In r²SCAN+rVV10 it's from the adsorbed complex to saddle 1.", "eV": null}, {"quantity": "adsorption energy", "definition": "The energy of the adsorbed complex less that of the reactants apart. It's negative where the gas binds, before it reacts. Places near the reacting sites were searched, and DFT also began from the lowest pose of a separate search over the whole face.", "eV": {"r²SCAN+rVV10": -0.55, "HSE06-D3(BJ)": -0.66, "rev-vdW-DF2": -0.51, "RPBE": 0.15}, "agreement": "The slab's 3 methods with dispersion agree on the sign, and span 0.15 eV, or 27% of r²SCAN+rVV10's value. RPBE, without dispersion, has the opposite sign to r²SCAN+rVV10.", "zero_point_term_to_add_eV": {"r²SCAN+rVV10": 0.01}}, {"quantity": "reaction energy", "definition": "The energy of the products apart less that of the reactants apart. It's negative where the step releases energy. The surface after was relaxed from this path's end, and may not be in its lowest form.", "eV": {"r²SCAN+rVV10": -0.19, "HSE06-D3(BJ)": -0.3, "rev-vdW-DF2": -0.14, "RPBE": 0.78}, "agreement": "The slab's 3 methods with dispersion agree on the sign, and span 0.16 eV, or 84% of r²SCAN+rVV10's value. RPBE, without dispersion, has the opposite sign to r²SCAN+rVV10.", "zero_point_term_to_add_eV": {"r²SCAN+rVV10": -0.1}}, {"quantity": "reaction energy before anything leaves", "definition": "The energy of the path's end less that of the reactants apart.", "eV": {"r²SCAN+rVV10": -0.56, "HSE06-D3(BJ)": -0.68, "rev-vdW-DF2": -0.48, "RPBE": 0.86}, "agreement": "The slab's 3 methods with dispersion agree on the sign, and span 0.20 eV, or 36% of r²SCAN+rVV10's value. RPBE, without dispersion, has the opposite sign to r²SCAN+rVV10.", "zero_point_term_to_add_eV": {"r²SCAN+rVV10": -0.04}}, {"quantity": "desorption energy of what leaves", "definition": "The energy of the products apart less that of the path's end. It includes the surface's relaxation afterwards, and no barrier to it was searched for.", "eV": {"r²SCAN+rVV10": 0.37, "HSE06-D3(BJ)": 0.38, "rev-vdW-DF2": 0.34, "RPBE": -0.08}, "agreement": "The slab's 3 methods with dispersion agree on the sign, and span 0.04 eV, or 11% of r²SCAN+rVV10's value. RPBE, without dispersion, has the opposite sign to r²SCAN+rVV10.", "zero_point_term_to_add_eV": {"r²SCAN+rVV10": -0.05}}], "notes": ["Where two minima follow each other on the path, the saddle between them wasn't located. They can differ in conformation or in bonding.", "A separate search over sites and conformers found no product of this equation alone that lies more than 0.05 eV below this path's.", "No rate is given, since the barrier or the vibrations that were calculated don't support one.", "HSE06-D3(BJ)'s exact exchange is on VASP's coarser grid (PRECFOCK = Fast). "], "states": {"about": "All of these are r²SCAN+rVV10's, unless a key names another method. An atom's number is its place in the cell, and a bonded neighbour is any atom within about 1.3 times the sum of the covalent radii, which at a saddle can be a mere contact. Energies count from the surface before the step, with any arriving gas far away. An imaginary wavenumber is from DFT's curvature along a direction that the optimiser's model gave, so its size is roughly a lower limit. Stiff vibrations are the harmonic ones above 1300 cm⁻¹, of the atoms around the reacting bonds alone. A slab's gap and edges are those of the whole thin slab at its k-points, surface states and underside included, so they aren't the material's own. Where a molecule has no bound empty level, its LUMO is a state of its box. The dipole is the whole cell's, and is positive where its positive end is on top. Bader's charges are from VASP's smooth valence density, in basins that critic2 found, and in tests lay up to 0.23 e from those of our DFT code (about 6% of Si's, and 10% of H's). ", "in_order": [{"state": "the surface before the step", "is": "a minimum", "lengths_Å": {"O121–H141": 0.96}, "stiff_vibrations_per_cm": [3807, 3870], "bonded_neighbours_Å": {"O114": "H135 0.96, Al110 1.83, Al100 1.94", "O121": "H141 0.96, Al107 1.82, Al100 1.93", "H141": "O121 0.96"}, "bader_charges_e": {"O114": -1.45, "O121": -1.47, "H141": 0.63}, "gap_eV": {"r²SCAN+rVV10": 4.97, "HSE06-D3(BJ)": 5.65}, "band_edges_from_the_vacuum_eV": {"r²SCAN+rVV10": {"highest_filled": -5.57, "lowest_empty": -0.6}, "HSE06-D3(BJ)": {"highest_filled": -6.32, "lowest_empty": -0.67}}, "dipole_e_Å": 0.85}, {"state": "the arriving gas", "is": "a molecule of SiC₂H₆Cl₂", "lengths_Å": {"Si155–Cl164": 2.06}, "bonded_neighbours_Å": {"Si155": "C156 1.85, C160 1.85, Cl165 2.06, Cl164 2.06", "Cl164": "Si155 2.06"}, "bader_charges_e": {"Si155": 2.84, "Cl164": -0.77}, "homo_lumo_gap_eV": {"r²SCAN+rVV10": 7.32, "HSE06-D3(BJ)": 7.61}}, {"state": "the adsorbed complex", "is": "a minimum off the path, the lowest that was found with the gas whole, which may lie at another site", "energy_eV": -0.55, "lengths_Å": {"Si155–Cl164": 2.08, "Cl164–H145": 2.43, "H158–O132": 2.24}, "bonded_neighbours_Å": {"O132": "H148 0.97, Al106 1.82, Al104 1.92", "H145": "O125 0.96", "Si155": "C156 1.84, C160 1.84, Cl165 2.06, Cl164 2.08", "H158": "C156 1.10", "Cl164": "Si155 2.08"}, "bader_charges_e": {"O132": -1.52, "H145": 0.64, "Si155": 2.82, "H158": 0.12, "Cl164": -0.76, "sum over the atoms from the gas": 0.0}, "gap_eV": {"r²SCAN+rVV10": 4.96, "HSE06-D3(BJ)": 5.64}, "dipole_e_Å": 0.54}, {"state": "the path's start", "is": "a minimum", "energy_eV": -0.47, "lengths_Å": {"H141–Cl164": 2.47, "Si155–O114": 3.89, "O121–H141": 0.96, "Si155–Cl164": 2.07}}, {"state": "saddle 1", "is": "a saddle", "lengths_Å": {"H141–Cl164": 2.01, "Si155–O114": 1.86, "O121–H141": 0.98, "Si155–Cl164": 2.34}, "angles_deg": {"O121–H141–Cl164": 169, "Si155–Cl164–H141": 101, "Cl164–Si155–O114": 83}, "bonded_neighbours_Å": {"O114": "H135 0.98, Si155 1.86, Al110 2.06", "O121": "H141 0.98, Al107 1.79, Al100 1.84", "H141": "O121 0.98", "Si155": "O114 1.86, C160 1.87, C156 1.89, Cl165 2.19, Cl164 2.34", "Cl164": "Si155 2.34"}, "bader_charges_e": {"O114": -1.52, "O121": -1.54, "H141": 0.68, "Si155": 2.83, "Cl164": -0.74}, "gap_eV": {"r²SCAN+rVV10": 4.51, "HSE06-D3(BJ)": 5.18}, "dipole_e_Å": -0.49, "other_bonds_since_the_reactants": "Al100–O114 parted"}, {"state": "intermediate 1", "is": "a minimum", "energy_eV": -0.37, "lengths_Å": {"H141–Cl164": 2.17, "Si155–O114": 1.68, "O121–H141": 0.99, "Si155–Cl164": 4.79}, "other_bonds_since_the_reactants": "Al100–O114 parted"}, {"state": "intermediate 2", "is": "a minimum", "energy_eV": -0.27, "lengths_Å": {"H141–Cl164": 1.93, "Si155–O114": 1.64, "O121–H141": 1.03, "Si155–Cl164": 4.58}, "other_bonds_since_the_reactants": "O121–H135 formed, and Al100–O114 and O114–H135 parted"}, {"state": "saddle 2", "is": "a saddle", "energy_eV": -0.2, "lengths_Å": {"H141–Cl164": 1.53, "Si155–O114": 1.63, "O121–H141": 1.27, "Si155–Cl164": 4.17}, "angles_deg": {"O121–H141–Cl164": 172, "Si155–Cl164–H141": 58, "Cl164–Si155–O114": 86}, "imaginary_wavenumber_per_cm": 337, "bonded_neighbours_Å": {"O114": "Si155 1.63, Al110 1.87", "O121": "H135 0.99, Al107 1.89, Al100 2.00", "H141": "Cl164 1.53", "Si155": "O114 1.63, C160 1.85, C156 1.86, Cl165 2.13", "Cl164": "H141 1.53"}, "bader_charges_e": {"O121": -1.44, "H141": 0.53, "Si155": 2.91, "Cl164": -0.63}, "gap_eV": {"r²SCAN+rVV10": 5.4, "HSE06-D3(BJ)": 6.22}, "dipole_e_Å": -0.01, "other_bonds_since_the_reactants": "O121–H135 formed, and Al100–O114 and O114–H135 parted"}, {"state": "the path's end", "is": "a minimum", "energy_eV": -0.56, "lengths_Å": {"H141–Cl164": 1.34, "Si155–O114": 1.63, "O121–H141": 2.96, "Si155–Cl164": 5.21}, "bonded_neighbours_Å": {"O114": "Si155 1.63, Al110 1.86, Al100 2.12", "O121": "H135 0.96, Al107 1.83, Al100 1.89", "H141": "Cl164 1.34", "Si155": "O114 1.63, C160 1.86, C156 1.86, Cl165 2.13", "Cl164": "H141 1.34"}, "bader_charges_e": {"O114": -1.64, "O121": -1.5, "H141": 0.42, "Si155": 2.92, "Cl164": -0.48}, "gap_eV": {"r²SCAN+rVV10": 5.36, "HSE06-D3(BJ)": 6.12}, "dipole_e_Å": 0.26, "other_bonds_since_the_reactants": "O121–H135 formed, and O114–H135 parted"}, {"state": "the surface after the step", "is": "a minimum", "bonded_neighbours_Å": {"O121": "H135 0.95, Al107 1.81, Al100 1.87"}, "bader_charges_e": {"O114": -1.63, "O121": -1.5, "Si155": 2.92}, "gap_eV": {"r²SCAN+rVV10": 5.11, "HSE06-D3(BJ)": 5.81}, "band_edges_from_the_vacuum_eV": {"r²SCAN+rVV10": {"highest_filled": -5.87, "lowest_empty": -0.77}, "HSE06-D3(BJ)": {"highest_filled": -6.63, "lowest_empty": -0.81}}, "dipole_e_Å": 0.62, "other_bonds_since_the_reactants": "O121–H135 formed, and O114–H135 parted"}, {"state": "the leaving gas", "is": "a molecule of HCl", "lengths_Å": {"H141–Cl164": 1.28}, "stiff_vibrations_per_cm": [2975], "bonded_neighbours_Å": {"H141": "Cl164 1.28", "Cl164": "H141 1.28"}, "bader_charges_e": {"H141": 0.3, "Cl164": -0.3}, "homo_lumo_gap_eV": {"r²SCAN+rVV10": 7.8, "HSE06-D3(BJ)": 8.31}}]}, "structures": {"about": "Positions in Å of the reacting groups and the atoms that hold them, with the vacuum along +z. The slab is periodic in its plane, so two bonded atoms may be printed a cell apart. The minima and saddles are r²SCAN+rVV10's.", "the path's start": "Al100 1.79 5.18 11.37; Al107 -0.92 4.69 11.72; Al110 2.67 7.80 11.71; O114 1.55 6.66 12.60; O121 0.63 4.21 12.55; H135 1.95 6.31 13.40; H141 0.78 4.46 13.47; Si155 2.15 6.44 16.44; C156 1.49 8.05 15.83; H157 2.08 8.87 16.24; H158 1.54 8.12 14.73; H159 0.46 8.18 16.14; C160 3.83 5.98 15.84; H161 3.81 5.74 14.77; H162 4.19 5.09 16.37; H163 4.54 6.79 16.01; Cl164 0.84 4.94 15.89; Cl165 2.17 6.48 18.50", "saddle 1": "Al100 1.80 5.07 11.18; Al107 -0.90 4.72 11.73; Al110 2.69 7.83 11.82; O114 1.82 6.90 13.44; O121 0.69 4.40 12.48; H135 2.22 6.00 13.39; H141 0.95 4.41 13.43; Si155 1.72 7.09 15.28; C156 1.04 8.86 15.25; H157 1.33 9.29 16.21; H158 1.48 9.44 14.44; H159 -0.05 8.89 15.25; C160 3.53 7.25 15.74; H161 4.14 6.45 15.30; H162 3.66 7.20 16.82; H163 3.92 8.23 15.41; Cl164 1.69 4.76 15.26; Cl165 0.57 6.79 17.12", "saddle 2": "Al100 1.85 5.10 11.23; Al107 -0.93 4.72 11.72; Al110 2.65 7.81 11.80; O114 1.60 6.92 13.07; O121 0.65 4.49 12.71; H135 0.81 5.37 13.15; H141 0.93 3.75 13.71; Si155 1.57 7.15 14.69; C156 3.18 6.70 15.51; H157 3.02 6.58 16.59; H158 3.54 5.75 15.12; H159 3.95 7.47 15.40; C160 0.10 6.34 15.47; H161 -0.82 6.74 15.06; H162 0.12 6.57 16.54; H163 0.10 5.25 15.37; Cl164 1.17 3.02 15.03; Cl165 1.24 9.16 15.34", "the path's end": "Al100 1.81 5.17 11.40; Al107 -0.92 4.69 11.71; Al110 2.69 7.80 11.74; O114 1.63 6.72 12.84; O121 0.64 4.19 12.53; H135 0.80 4.36 13.46; H141 1.69 1.93 14.12; Si155 1.69 6.70 14.46; C156 3.35 6.94 15.28; H157 3.21 6.81 16.35; H158 4.09 6.20 14.95; H159 3.74 7.95 15.14; C160 0.84 5.27 15.30; H161 -0.20 5.16 14.99; H162 0.83 5.49 16.37; H163 1.37 4.32 15.19; Cl164 1.34 1.58 15.36; Cl165 0.60 8.31 15.34"}, "notes_on_the_results": {"doubts": ["By intermediate 2, O114–H135 parted too. The equation doesn't show that, and the energies include it.", "Another proposed path, which might be lower, came to nothing in DFT. It reacted in another way first."]}, "run_times": ["search for the step's paths with the learned potential PET-MAD and D3(BJ) (165 atoms): 16,777 s on 16 vCPUs (AMD EPYC).", "first guesses at the step's saddles with the learned potential PET-MAD and D3(BJ) (165 atoms): 713 s on 16 vCPUs (Intel Xeon).", "searches for saddles and their ends with a learned potential, and not DFT, 3 runs (165 atoms): 34 to 404 s each on one shared H100.", "turning groups about their bonds, with no energies: 4 s on 4 vCPUs (AMD EPYC).", "relaxations with a learned potential, and not DFT, 2 runs (163 to 165 atoms): 33 to 41 s each on one shared H100.", "checks of the proposed structures with the learned potential PET-MAD and D3(BJ), 2 runs (165 atoms): 44 to 190 s each on 8 vCPUs (AMD EPYC, AMD EPYC 9755).", "r²SCAN+rVV10 relaxation in VASP, with the learned potential PET-MAD choosing the steps, 6 runs (154 to 165 atoms): 422 to 1,056 s each on 32 vCPUs (AMD EPYC).", "r²SCAN+rVV10 single point in VASP, after a rough start in RPBE, 17 runs (154 to 165 atoms): 269 to 858 s each on 32 vCPUs (AMD EPYC, Intel Xeon).", "r²SCAN+rVV10 relaxation of a molecule in VASP, with the learned potential PET-MAD choosing the steps (11 atoms): 486 s on 8 vCPUs (AMD EPYC).", "r²SCAN+rVV10 single point of a molecule in VASP, after a rough start in RPBE, 2 runs (2 to 11 atoms): 107 to 136 s each on 8 vCPUs (AMD EPYC, Intel Xeon).", "r²SCAN+rVV10 search for saddles and their ends in VASP, with the learned potential PET-MAD choosing the steps (165 atoms): 82,746 s on 32 vCPUs (AMD EPYC).", "search for the lowest product with the learned potential PET-MAD and D3(BJ) (165 atoms): 874 s on 16 vCPUs (AMD EPYC 9755).", "relaxations with the learned potential PET-MAD and D3(BJ) (163 atoms): 281 s on 16 vCPUs (AMD EPYC 9755).", "r²SCAN+rVV10 relaxation in VASP, by a preconditioned L-BFGS, 5 runs (163 atoms): 1,172 to 2,587 s each on 32 vCPUs (AMD EPYC, Intel Xeon).", "r²SCAN+rVV10 relaxation of a molecule in VASP, by a preconditioned L-BFGS (2 atoms): 99 s on 8 vCPUs (AMD EPYC).", "rev-vdW-DF2 single point of a molecule in VASP, after a rough start in RPBE, 2 runs (2 to 11 atoms): 31 to 80 s each on 8 vCPUs (AMD EPYC).", "RPBE single point of a molecule in VASP, after a rough start in RPBE, 2 runs (2 to 11 atoms): 17 to 40 s each on 8 vCPUs (AMD EPYC, Intel Xeon).", "HSE06-D3(BJ) single point of a molecule in VASP, after a rough start in RPBE, 2 runs (2 to 11 atoms): 24 to 77 s each on 8 vCPUs (AMD EPYC, Intel Xeon).", "rev-vdW-DF2 single point in VASP, after a rough start in RPBE, 6 runs (154 to 165 atoms): 264 to 367 s each on 16 vCPUs (AMD EPYC, Intel Xeon).", "RPBE single point in VASP, after a rough start in RPBE, 6 runs (154 to 165 atoms): 199 to 308 s each on 16 vCPUs (AMD EPYC, Intel Xeon).", "HSE06-D3(BJ) single point in VASP, after a rough start in RPBE, 6 runs (154 to 165 atoms): 755 to 1,621 s each on 32 vCPUs (AMD EPYC, Intel Xeon).", "r²SCAN+rVV10 force constants by finite differences in VASP, 6 runs (154 to 165 atoms): 3,242 to 16,955 s each on 32 vCPUs (AMD EPYC, Intel Xeon).", "r²SCAN+rVV10 force constants by finite differences in VASP, 2 runs (2 to 11 atoms): 265 to 2,996 s each on 8 vCPUs (AMD EPYC, Intel Xeon)."]}